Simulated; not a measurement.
{"formula": "Ba2Cd(OH)6", "space_group": "P2_1/c", "property": "refractive index and optical absorption", "method": {"name": "r²SCAN by independent particles, moved to HSE06's gap, without excitons, local fields, phonons or spin–orbit coupling", "program": "dft", "known_error": "In our tests on 54 crystals with direct gaps over 1.2 eV, it missed the refractive index measured below the gap by 3% on average, while Abbe numbers were about a quarter too high, and absorption near the edge was often only half the measured."}, "notes": ["The remaining notes are on the crystal's structure and ground state.", "The gap in r²SCAN is typically 20 to 30% too narrow, by our tests."], "values": {"refractive_index_at_long_wavelengths": 1.72, "electronic_permittivity": 2.96, "refractive_index_at_589_nm": 1.74, "birefringence_at_long_wavelengths": 0.008, "birefringence_at_589_nm": 0.008, "abbe_number": 50, "onset_of_direct_absorption_at_1_per_μm_eV": 5.61, "onset_above_band_gap_eV": 0.71, "onset_of_direct_absorption_at_10_per_μm_eV": 6.37, "direct_absorption_at_589_nm_per_μm": 0, "efficiency_of_an_ideal_solar_cell_0.5_μm_thick_by_direct_absorption_percent": 0.0}, "structure": {"cell": {"a": 6.046, "b": 6.554, "c": 10.498, "beta": 124.63}, "sites": [["Ba", "4e", 0.274, 0.0668, 0.7457], ["Cd", "2a", 0, 0, 0], ["O", "4e", 0.164, 0.0295, 0.2573], ["O", "4e", 0.2252, 0.7088, 0.0415], ["O", "4e", 0.3809, 0.2154, 0.0513], ["H", "4e", 0.2947, 0.1787, 0.4731], ["H", "4e", 0.3076, 0.5681, 0.8178], ["H", "4e", 0.3162, 0.7105, 0.9898]], "relaxed_in": "r²SCAN", "starting_structure": "a guess, made by putting other elements into another crystal's structure, and relaxing or resizing it with learned potentials"}, "ground_state": {"method": "r²SCAN", "program": "dft", "energy_above_hull_meV_per_atom": 0, "magnetic_order": "none"}, "notes_on_the_results": {"notes": ["Every transition is moved up by 1.06 eV, which makes the least direct gap 4.90 eV, as in HSE06. That is also its band gap.", "The transition across r²SCAN's least direct gap, at Γ, is forbidden or nearly so: its Kane energy 2|p|²/m is under 0.01 eV. The first transition at that point whose mean Kane energy is 1 eV or more lies 0.69 eV higher.", "Direct absorption that is under 1 per μm, but can still matter in a thick piece, begins at the least direct gap of 4.90 eV.", "Some polarisation reaches 1 per μm at 5.58 eV, and at 5.75 eV all of them do, a spread of 0.17 eV. The first polarisation lies at 48° from c and the last at 21° from a, 82° apart.", "Up to 12 eV, the mean ε₂, smoothed by 0.1 eV, has a peak of 3.6 at 8.7 eV.", "The onsets share the error of HSE06's gap. In our tests on crystals other than halides to which it gave 4 to 6 eV, HSE06 missed 14 measured band gaps by 0.4 eV on average, nearly always too narrow, and 28 edges of absorption by as much, either way."]}, "run_times": {"this_property": ["HSE06 single point with band energies (30 atoms, 18 k-points, bands at 6 k-points): 15 s on 16 vCPUs (AMD EPYC).", "r²SCAN single point with independent-particle optics (30 atoms, 60 k-points, 181 bands, k·p interpolation between the k-points): 78 s on 16 vCPUs (Intel Xeon).", "r²SCAN single point with independent-particle optics (30 atoms, 60 k-points, 1 k-point for the optics, 68 empty bands): 17 s on 16 vCPUs (Intel Xeon).", "Together these used 29 vCPU-minutes."]}}